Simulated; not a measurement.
{"formula": "La4CuGa", "space_group": "P2_1/m", "property": "orbital make-up of the electronic states", "method": {"name": "r²SCAN, with Löwdin's projections of the states", "program": "our DFT code", "known_error": "In our tests on 61 crystals, our DFT code and VASP agreed within 0.05 eV on a centre and 1 point on a share nine times in ten, but another choice of orbitals often changes a share by 10 to 60% of itself, and typically moves a centre by 0.1 eV, or by 0.3 for an early metal's d and 0.7 for a metal's p."}, "notes": ["Our DFT code projects the states on free atoms' orbitals, made orthogonal by Löwdin's method, and our own script averages over energy, so counts and shares are approximate.", "A shell's centre is the mean energy of the middle 80% of its filled states, over all its element's atoms, and its marks are the means around their 10% and 90% points. Its count includes its share of the bonds, so a formally empty shell has one too.", "Energies are from the Fermi level, and states are counted down to −12 eV, or −17 for La 5d, Ga 4s and Ga 4p. A shell may have gaps between its marks, so its centre is a mean and needn't be a level. Weight in a distant band can pull a mark far out, and the centre too.", "Densities of states are of both spins, and are converged to about 5%, except beside narrow peaks and in dips. Those at the Fermi level are averaged over about 0.1 eV, so beside a steep edge they take in its tail.", "The rest of the states lies in shells that aren't named, such as most elements' outer s, or in no orbital, as between the atoms. Most metals' empty p shells aren't projected on, so their neighbours' counts and shares take in part of that weight.", "The d shell of La is wide enough to take in part of the neighbours' states, so its weight in the filled states and at the Fermi level can be too high.", "The f shell of La is empty in the free atom, so its count is mixed in from other states, and its weight in the filled states and at the Fermi level depends much on the projection."], "values": {"filled_shells": {"La 5d": {"electrons_per_atom": 2.3, "centre_eV": -1.3, "lower_mark_eV": -4.0, "upper_mark_eV": -0.2}, "La 4f": {"electrons_per_atom": 0.1, "centre_eV": -0.99, "lower_mark_eV": -3.2, "upper_mark_eV": -0.1}, "Cu 3d": {"electrons_per_atom": 9.6, "centre_eV": -3.15, "lower_mark_eV": -3.4, "upper_mark_eV": -2.9}, "Ga 4s": {"electrons_per_atom": 1.2, "centre_eV": -5.85, "lower_mark_eV": -6.0, "upper_mark_eV": -5.0}, "Ga 4p": {"electrons_per_atom": 2.0, "centre_eV": -1.36, "lower_mark_eV": -2.0, "upper_mark_eV": -0.4}}, "states_at_the_fermi_level_per_eV_per_atom": 0.89, "mean_states_per_eV_per_atom_in_ranges_from_the_fermi_level": {"−1.5 to 0 eV": 0.95, "−0.3 to 0 eV": 1.02, "0 to 0.3 eV": 0.75, "0 to 1.5 eV": 1.29}, "shares_at_the_fermi_level_percent": {"La 5d": 69, "La 4f": 8, "Ga 4p": 8, "Cu 3d": 2, "Ga 4s": 1, "the rest": 13}, "states_at_the_fermi_level_per_eV_per_atom_of_its_element": {"La 5d": 0.92, "La 4f": 0.11, "Cu 3d": 0.088, "Ga 4s": 0.027, "Ga 4p": 0.41}}, "structure": {"cell": {"a": 5.344, "b": 7.369, "c": 8.881, "beta": 98.98}, "sites": [["La", "2e", 0.1664, 0.25, 0.0501], ["La", "2e", 0.791, 0.25, 0.6192], ["La", "4f", 0.3282, 0.5201, 0.7197], ["Cu", "2e", 0.649, 0.25, 0.9455], ["Ga", "2e", 0.2252, 0.25, 0.4126]], "relaxed_in": "r²SCAN", "starting_structure": "a calculated one from the Alexandria database"}, "ground_state": {"method": "r²SCAN", "program": "our DFT code", "energy_above_hull_meV_per_atom": 45, "magnetic_order": "none"}, "notes_on_the_results": {"notes": ["Within 1.5 eV of the Fermi level the density of states, per eV and atom and averaged over about 0.1 eV, is highest (1.86) at +1.20 eV. Within 1.5 eV of the Fermi level it is lowest (0.67) at −1.05 eV."]}, "run_times": {"this_property": ["Our DFT code, r²SCAN single point with density of states (12 atoms, 140 k-points, 936-point k-mesh for the density of states): 70 s on 16 vCPUs (AMD EPYC)."]}}